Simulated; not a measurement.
{"formula": "MgGa2Te4", "space_group": "I-4", "property": "lattice thermal conductivity", "of": {"temperature_K": 300}, "method": {"name": "the phonons' Boltzmann equation with three-phonon, four-phonon and isotope scattering, and wave-like tunnelling between branches, on forces from r²SCAN+rVV10", "program": "The DFT code, phono3py 4.13 and FourPhonon 1.3, with our own scripts for the force constants", "known_error": "In our test of r²SCAN near 300 K on 44 crystals that are bonded in three dimensions, it lay typically 13% above single crystals' measured values and 50% above polycrystals', and one in ten was off by a factor of 2."}, "notes": ["The crystal is taken as perfectly ordered, and any mixing of its elements on one kind of site, as in a solid solution, would usually lower the conductivity, and greatly if their masses differ widely.", "The conductivity is a mean over directions, for the perfect lattice as it is at 0 K, whether or not that survives to this temperature.", "The force constants were fitted to the forces in 206 randomly displaced supercells, with Born charges found by perturbation theory with r²SCAN.", "The strongest bonds set the cubic forces' share, which says little of a loosely held atom.", "The carriers' medians are weighted by the heat that each mode carries, and that of the free path needn't be the product of the other two. These medians follow whichever modes still carry the heat, so more scattering can raise them.", "Branches are counted from the lowest at each wavevector.", "The phonons' mesh has 1,694 wavevectors, and a listed mode's share of the heat is that of all its equivalent wavevectors together. The modes nearest Γ also stand for the longer waves that the mesh misses, so their shares, and those of the lowest frequencies, depend on the mesh.", "Tunnelling between branches is in the conductivity, and is left out of the shares of the heat and of the medians.", "The grains' walls are taken to scatter every phonon. The values by axis within one grain include tunnelling.", "An element's sites are numbered in the order in which the structure lists them.", "Wavevectors q are in the reciprocal axes of the conventional cell.", "The values leave out spin–orbit coupling.", "The remaining notes are on the crystal's structure and ground state.", "The gap in r²SCAN+rVV10 is typically 20 to 30% too narrow, by our tests.", "With spin–orbit coupling a gap in r²SCAN+rVV10 is usually too narrow, so it needn't be nearer the real one than the gap without."], "values": {"conductivity_W_per_m_K": 4.1, "conductivity_by_axis_W_per_m_K": {"a": 3.7, "b": 3.7, "c": 5.0}, "isotopically_pure_conductivity_W_per_m_K": 4.2, "conductivity_in_100_nm_grains_W_per_m_K": 2.3, "conductivity_by_axis_within_one_100_nm_grain_W_per_m_K": {"a": 2.1, "b": 2.1, "c": 2.9}, "frequency_below_which_heat_is_carried_in_100_nm_grains_cm-1": {"50%": 38, "90%": 76}, "percent_of_heat_by_the_lowest_three_branches_in_100_nm_grains": 70, "lattice_thermal_diffusivity_mm2_per_s": 3.3, "isochoric_heat_capacity_MJ_per_m3_K": 1.24, "heat_carriers": {"median_free_path_nm": 78, "median_speed_km_per_s": 1.6, "median_lifetime_ps": 40, "percent_of_heat_capacity_that_carries_half_the_heat": 1.4}, "frequency_below_which_heat_is_carried_cm-1": {"50%": 31, "90%": 69}, "percent_of_heat_by_frequency_cm-1": {"0 to 10": 6, "10 to 20": 18, "20 to 30": 24, "30 to 40": 21, "40 to 50": 10, "50 to 60": 6, "60 to 70": 5, "70 to 80": 5, "over 80": 4}, "percent_of_heat_by_branch": {"1": 33, "2": 26, "3": 22, "4": 2, "5": 2, "6": 3, "7 to 21": 11}, "modes_that_carry_the_most_heat": [{"branch": 3, "at": "q = (1/11, 0, 1/7)", "equivalent_wavevectors": 8, "frequency_cm-1": 22, "speed_km_per_s": 3.3, "lifetime_ps": 69, "percent_of_heat": 2.6}, {"branch": 3, "at": "q = (1/11, 0, 0)", "equivalent_wavevectors": 4, "frequency_cm-1": 15, "speed_km_per_s": 2.9, "lifetime_ps": 140, "percent_of_heat": 2.5}, {"branch": 1, "at": "q = (1/11, 0, 0)", "equivalent_wavevectors": 4, "frequency_cm-1": 9, "speed_km_per_s": 1.9, "lifetime_ps": 300, "percent_of_heat": 2.3}, {"branch": 1, "at": "q = (1/11, 0, 1/7)", "equivalent_wavevectors": 8, "frequency_cm-1": 9, "speed_km_per_s": 1.5, "lifetime_ps": 260, "percent_of_heat": 1.9}, {"branch": 2, "at": "q = (1/11, 0, 0)", "equivalent_wavevectors": 4, "frequency_cm-1": 11, "speed_km_per_s": 2.2, "lifetime_ps": 180, "percent_of_heat": 1.9}, {"branch": 2, "at": "q = (1/11, 0, 1/7)", "equivalent_wavevectors": 8, "frequency_cm-1": 14, "speed_km_per_s": 2.1, "lifetime_ps": 110, "percent_of_heat": 1.8}, {"branch": 1, "at": "q = (1/11, 1/11, 1/7)", "equivalent_wavevectors": 8, "frequency_cm-1": 13, "speed_km_per_s": 1.9, "lifetime_ps": 140, "percent_of_heat": 1.7}, {"branch": 3, "at": "q = (0, 0, 1/7)", "equivalent_wavevectors": 2, "frequency_cm-1": 12, "speed_km_per_s": 3.1, "lifetime_ps": 200, "percent_of_heat": 1.5}], "heat_capacity_weighted_anharmonic_linewidth_percent_of_frequency": 0.88, "cubic_forces_at_classical_thermal_displacements_percent_of_harmonic": 19, "four_phonon_percent_of_heat_carrying_phonons_scattering": 8, "tunnelling_percent_of_conductivity": 1}, "structure": {"cell": {"a": 6.17, "c": 11.737}, "sites": [["Mg", "2a", 0, 0, 0], ["Ga", "2b", 0, 0, 0.5], ["Ga", "2c", 0, 0.5, 0.25], ["Te", "8g", 0.2274, 0.2487, 0.6369]], "relaxed_in": "r²SCAN+rVV10", "starting_structure": "a calculated one, made by putting other elements into a structure from the Materials Project or the Crystallography Open Database and relaxing it with the learned potential PET-OMat"}, "ground_state": {"method": "r²SCAN+rVV10", "program": "dft", "energy_above_hull_meV_per_atom": 0, "magnetic_order": "none"}, "notes_on_the_results": {"notes": ["The conductivity would be 10% higher without four-phonon scattering, and 1% lower in the relaxation-time approximation.", "Our own correction for the longest sound waves, which phono3py's mesh samples poorly, gives 9% of the conductivity.", "By the fitted force constants, the lowest optical mode at Γ is 58 cm⁻¹, moving the atoms mostly perpendicular to c, with 82% of its kinetic energy on Te and 12% on Ga; and the lowest mode of the waves that double the cell, at q = (1/2, 1/2, 0), is 34 cm⁻¹, with 72% of its kinetic energy on Te and 24% on Ga (15% on Ga2). Under 40 cm⁻¹ the fit can be off by tens of cm⁻¹, and can hide a weak instability. A mode can be low because its atoms are heavy, so these shares needn't show which atom is held most loosely.", "A separate calculation of its harmonic spectrum, by frozen waves, found no imaginary mode at its own wavevectors."]}, "run_times": {"this_property": ["Drawing of randomly displaced supercells: 2 s on 4 vCPUs (Intel Xeon).", "r²SCAN+rVV10 single point, 70 runs: from 6 s (35 atoms, 6 k-points) to 41 s (35 atoms, 16 k-points) on 16 vCPUs, summing to 14 min.", "r²SCAN+rVV10 single point, 140 runs: from 10 s (21 atoms, 9 k-points) to 2.2 min (28 atoms, 12 k-points) on 4 vCPUs, summing to 67 min.", "r²SCAN DFPT permittivity and Born charges with their ground state (7 atoms, 75 k-points, further k-points of its own for the field's response): 35 s on 4 vCPUs (AMD EPYC 9R45).", "phono3py and FourPhonon, phonon Boltzmann transport with three-phonon scattering and randomly sampled four-phonon processes, after a fit of force constants to given forces (7 atoms, 1,694 three-phonon q-points): 5.5 min on 16 vCPUs (AMD EPYC).", "Together these used 9.7 vCPU-hours."]}}